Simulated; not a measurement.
{"formula": "NaVH3BP2O10", "space_group": "C2/c", "property": "magnetic ordering temperature, exchange couplings and magnons", "method": {"name": "r²SCAN+U (U = 1 eV on V) fit to collinear orders' energies, with a classical Monte Carlo", "program": "The DFT code and UppASD 6.0.2", "known_error": "On oxides and fluorides with a U it was mostly too low, and came within a quarter of the measured ordering temperature for 7 of 9 in our first test but only 1 of 11 in a second, where it gave 0.1 to 2 times the measured one, and it was far too high for a ferromagnetic iodide."}, "notes": ["These values belong to the calculated collinear order, which may well not be the real one, and another order would have others.", "The couplings are from the energies of collinear orders, with the relaxed crystal held. 16 runs were made, in cells of up to 72 atoms. The k-meshes have 16 to 32 points.", "The magnons are from linear spin-wave theory without anisotropy.", "The Curie–Weiss temperature is much rougher than an ordering temperature, and can have the wrong sign where couplings compete.", "A coupling's neighbours are the number of such pairs that an atom of its first site has, on average.", "With the same couplings, quantum spins S would have mean-field and Curie–Weiss temperatures (S + 1)/S times as large as these classical ones.", "With a U the couplings and magnons may still be too strong. Classical spins order too low, which can hide that in the temperature.", "The remaining notes are on the crystal's structure and ground state.", "In our tests on oxides, the gap in r²SCAN with a U missed measured ones by 0.5 eV on average, and was about as often too wide as too narrow.", "r²SCAN+U can choose the wrong magnetic order, or give one to a crystal that really has none."], "structure": {"cell": {"a": 10.396, "b": 8.25, "c": 9.13, "beta": 116.09}, "sites": [["Na", "4e", 0, 0.1338, 0.25], ["V", "4c", 0.25, 0.25, 0], ["H", "4d", 0.25, 0.25, 0.5], ["H", "8f", -0.0146, 0.3251, 0.9233], ["B", "4e", 0, 0.5263, 0.25], ["P", "8f", 0.2217, 0.0687, 0.6758], ["O", "8f", 0.0588, 0.3759, 0.8998], ["O", "8f", 0.1122, 0.4182, 0.2511], ["O", "8f", 0.1613, 0.197, 0.5386], ["O", "8f", 0.171, 0.102, 0.1115], ["O", "8f", 0.1721, 0.1047, 0.8063]], "relaxed_in": "r²SCAN+U (U = 1 eV on V)", "starting_structure": "a measured one from the Crystallography Open Database"}, "values": {"neel_temperature_K": 1.8, "mean_field_temperature_K": 2.9, "curie_weiss_temperature_K": -2.8, "model_keeps_the_order": true, "magnon_bandwidth_meV": 0.78, "fastest_magnon_speed_km_per_s": 0.5, "slowest_magnon_speed_km_per_s": 0.13, "mean_spins_with_what_they_induce_μB": {"V": 2.0}, "chief_couplings": [{"pair": "V–V", "distance_Å": 5.2, "neighbours": 2, "spins": "opposed", "J_meV": -0.02}, {"pair": "V–V", "distance_Å": 6.15, "neighbours": 4, "spins": "opposed", "J_meV": -0.18}, {"pair": "V–V", "distance_Å": 6.64, "neighbours": 4, "spins": "parallel", "J_meV": 0.0}, {"pair": "V–V", "distance_Å": 8.25, "neighbours": 2, "spins": "parallel", "J_meV": 0.0}]}, "ground_state": {"method": "r²SCAN+U", "program": "dft", "energy_above_hull_meV_per_atom": 0, "magnetic_order": "antiferromagnetic"}, "notes_on_the_results": {"notes": ["They are fitted to E = −Σ J e·e over pairs of unit vectors, so a positive J favours parallel spins. There are 7 couplings, out to 9.1 Å, which take in those of longer bonds. Of the couplings, 2 are too small to tell from none, and taken as none. The fit misses the energies by 0.00 meV per spin, where those energies span 0.74 meV per spin.", "All of one atom's couplings add up to: V +0.75 meV. In such a sum each counts as positive where it favours this order. In the model, parallel spins lie 0.74 meV per spin above this order, with the structure held.", "In the model this order is stable against every small turn, so no spiral, canting or other order lies lower."]}, "run_times": {"this_property": ["r²SCAN+U single point, 16 runs (spin-polarised): from 11 s (36 atoms, 32 k-points) to 42 s (72 atoms, 16 k-points) on 16 vCPUs (AMD EPYC), summing to 7.3 min.", "UppASD, classical Heisenberg Monte Carlo temperature scan with the model's ground state and spin waves (2 spins and 12 couplings per cell, supercells of some thousands of spins): 15 s on 16 vCPUs (Intel Xeon).", "Together these used 2.0 vCPU-hours."]}}